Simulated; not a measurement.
{"formula": "Ag7ZnF12", "space_group": "R-3", "property": "relaxed structure and formation energy", "method": {"name": "r²SCAN", "program": "dft", "known_error": "On oxides and halides in our tests, it missed measured formation enthalpies by 0.07 eV per atom and volumes by 1% on average. Its competing phases and elements may have used any of our builds. Put on one zero, their energies agreed within 0.13 meV per atom in nine of ten, but about one magnetic run in fifty ended in another state."}, "notes": ["The hull is built from a list of measured and predicted phases of these elements, in the same method. Most of those were relaxed by a learned potential and then loosely by DFT, which in a few left the potential's cell as it was.", "In our tests the cohesive energies of 22 transition metals missed by 0.4 eV per atom on average, and a compound carries its elements' errors in proportion.", "The states at the Fermi level are averaged over about 0.1 eV.", "A label such as Ag1 counts that element's sites, in the structure's order.", "The formation energy is relative to fcc Ag, hcp Zn and F₂ molecules.", "Our list of phases has no other structure of this formula, so none was compared.", "Without a U, r²SCAN can turn an insulating oxide or halide with moments into a metal.", "r²SCAN can give a metal moments that are too large, or that the real one lacks, and can choose the wrong order."], "values": {"formation_energy_eV_per_atom": -1.363, "energy_above_hull_meV_per_atom": 94, "cohesive_energy_eV_per_atom": 2.97, "band_gap_eV": 0.0, "states_at_fermi_level_per_eV_per_atom": 0.29, "unenhanced_sommerfeld_coefficient_mJ_per_K2_per_mol_of_atoms": 0.68, "density_g_per_cm3": 4.28, "volume_Å3_per_atom": 20.35, "magnetic_order": "ferromagnetic", "kind_of_order_is_decided_in_this_method": true, "net_moment_μB_per_formula_unit": 3.0, "dimensions_of_bonding": 3, "is_polar": false, "nearest_neighbours_Å": {"Zn–F": 2.03, "Ag–F": 2.18}, "neighbours": {"Ag1": "6 F at 2.43 Å", "Ag2": "5 F (4 at 2.18 to 2.22 and 1 at 2.64 Å)", "Zn": "6 F at 2.03 Å [ZnF₆ octahedron]", "F1": "3 Ag (1 at 2.18, 1 at 2.19 and 1 at 2.22 Å)", "F2": "1 Zn at 2.03 Å and 3 Ag (1 at 2.22, 1 at 2.43 and 1 at 2.64 Å)"}, "shortest_distances_of_other_pairs_Å": {"Ag–Zn": 2.94, "Ag–Ag": 3.38}, "lowest_mixture_of_other_formulas": [{"formula": "Ag3F4", "space_group": "I-42d", "share_of_atoms": 0.525, "formation_energy_eV_per_atom": -1.241, "structure_is_by_analogy": true}, {"formula": "AgZnF3", "space_group": "R-3c", "share_of_atoms": 0.25, "formation_energy_eV_per_atom": -2.028, "structure_is_by_analogy": true}, {"formula": "AgF2", "space_group": "Pbca", "share_of_atoms": 0.225, "formation_energy_eV_per_atom": -1.328, "structure_is_from": "the Materials Project"}], "energy_above_that_mixture_meV_per_atom": 94}, "structure": {"cell": {"a": 15.496, "c": 5.872}, "sites": [["Ag", "3a", 0, 0, 0], ["Ag", "18f", 0.0764, 0.246, 0.5065], ["Zn", "3b", 0, 0, 0.5], ["F", "18f", 0.0463, 0.603, 0.0212], ["F", "18f", 0.0461, 0.9235, 0.6989]], "relaxed_in": "r²SCAN", "before_relaxation": {"source": "a calculated one from the Alexandria database", "space_group": "R-3", "cell": {"a": 15.761, "c": 5.954}, "sites": [["Ag", "3a", 0, 0, 0], ["Ag", "18f", 0.0761, 0.2466, 0.5081], ["Zn", "3b", 0, 0, 0.5], ["F", "18f", 0.0433, 0.6018, 0.0307], ["F", "18f", 0.0515, 0.9291, 0.7041]]}}, "notes_on_the_results": {"notes": ["DFT reaches this structure both by itself and after a learned potential has taken the relaxation's first steps. No distortion of lower symmetry was looked for, except any that an order of spins or orbitals brings, so the crystal may be unstable against one.", "Through its 6 F, Ag1 shares faces with 2 Zn, and corners with 12 Ag (Ag–F–Ag 125 to 147°). Through its 5 F, Ag2 shares edges with 3 Ag and 1 Zn, and corners with 4 Ag (Ag–F–Ag 125 to 158°). Through its 6 F, Zn shares faces with 2 Ag, and edges with 6 Ag.", "Its Fermi level lies about 0.6 eV below a gap of about 1.4 eV, with 3 holes between them for every 20 atoms."]}, "run_times": {"relaxation_and_ground_state": ["The learned potential PET-MAD, first guess at the structure, which DFT may not use (20 atoms): 14 s on 4 vCPUs (AMD EPYC).", "r²SCAN single point, 2 runs (20 atoms, 28 k-points, spin-polarised): 23 to 24 s each on 4 vCPUs (AMD EPYC).", "r²SCAN single point, 13 runs: from 8 s (20 atoms, 112 k-points, light settings) to 3.9 min (40 atoms, 160 k-points, spin-polarised) on 16 vCPUs (AMD EPYC), summing to 12 min.", "r²SCAN relaxation, 2 runs (20 atoms, spin-polarised): 14 s (54 k-points, 4 steps) and 36 s (112 k-points, 7 steps) on 16 vCPUs (AMD EPYC).", "r²SCAN single point, 2 runs (40 atoms, 54 k-points, spin-polarised, light settings): 46 to 88 s each on 16 vCPUs (AMD EPYC).", "r²SCAN single point with band energies, 2 runs (20 atoms, 320 k-points, spin-polarised): 43 s (bands at 18 k-points) and 61 s (bands at 133 k-points) on 16 vCPUs (AMD EPYC).", "Together these used 4.5 vCPU-hours."]}}